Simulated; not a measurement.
{"property": "core-level binding energies and their shifts (XPS)", "surface": "bare Mo(110)", "species": "InMe3 (trimethylindium), adsorbed whole. 1 of its C is bonded to 1 Mo of the surface; its In is bonded to 3 Mo of the surface; 1 of its H is bonded to 1 Mo of the surface.", "structure_from": "r²SCAN+rVV10 in our DFT code relaxed it, after a search with a learned potential. It's the lowest structure found in which the adsorbate stays whole, but the search also met a lower product of a reaction. In that functional it lies at -2.11 eV from the clean slab and the free adsorbate.", "series": ["Core levels after adsorption of the compounds MMe3 on bare Mo(110), changing the central atom M", "Core levels after adsorption of InMe3 on the close-packed faces of bare metals, changing the metal", "Core levels after adsorption of InMe3 on the metals, nitrides and oxides that meet in selective deposition, changing the surface"], "slab": "The slab was cut from the bulk crystal, with 4 atomic layers. The lowest 2 are held at the bulk's places. Here its cell has 64 Mo, In, 3 C and 9 H in all, on 1.12 nm², which makes 0.89 of the added species per nm².", "definition": "A binding energy is the energy that takes one electron out of that atom's core shell, with the other electrons relaxed and the nuclei held, as in the main line of an X-ray photoelectron spectrum (XPS). It counts from the Fermi level. For a shift from a gas, the clean face's work function is added. A shift is this line less the other, so that a positive one is a higher binding energy. Its initial-state part is the change in the depth of the shell's Kohn–Sham level without a hole, and its final-state part is the rest, which is negative where the hole is better screened. Satellites, multiplets and vibrations are left out.", "method": "Plane-wave PAW DFT in VASP 6.6.1, in r²SCAN, RPBE and PBEsol, all on that one structure, with a cutoff of 450 eV, real-space projectors, Gaussian smearing of 0.15 eV, a Γ-centred 3×3 mesh, and the Coulomb kernel cut off across the vacuum. The PAW files are Mo_sv, In_d, C and H. Each energy is the difference of two self-consistent total energies, with and without the hole (ΔSCF). The hole is spherical and has no spin, and the rest of the core is frozen. The runs have no spin. The electron goes to the Fermi level. Our own classical correction, for a charge and its mirror image with the calculated dipole, takes out the repulsion of the hole's periodic images. Charges are Bader's, from critic2, and count the hole's own. They're only a rough guide to a shift, since a hole makes its atom's basin swell, and the border between two atoms of one element moves easily. So a species' gain of Bader electrons overstates what the hole draws from the slab, most of all where its atom is bonded to the surface. A bond here is a distance within about 0.4 Å of the sum of two covalent radii.", "scale": "The calculation gives only differences, so each functional is made to match one measured line of each element, which no shift depends on: In 3d5/2 at 443.9 eV from the Fermi level in indium (as given by the X-Ray Data Booklet); C 1s at 290.84 eV in CH4 gas (as given by Wang and Chong, 2025); Mo 3d5/2 at 227.9 eV from the Fermi level in molybdenum (as given by the X-Ray Data Booklet).", "known_errors": "Our lab check was on faces of metals, clean and with atoms or small molecules. r²SCAN missed 19 measured shifts of the substrate's own top atoms by 0.07 eV on average, or 20% of their mean size (RPBE by 0.06 eV and PBEsol by 0.06 eV), and by 0.1 at most, and had the right sign in 15 of the 15 of 0.2 eV or more. It missed 34 binding energies by 0.20 eV on average, or 0.05% (RPBE by 0.26 eV and PBEsol by 0.27 eV), and by 0.7 at most. In a change of those from one species or surface to another it missed by 0.29 eV, or 23% of the changes' mean size. That met our own marks. It had no case like this one, with such a species on this sort of substrate, so these values' errors may be larger. The scale of In is set in a metallic crystal, and carries over to other materials less well. On such scales r²SCAN's binding energies of gases were off from measurements by -0.1 to +0.1 eV for Sn, -1.2 to -0.3 eV for Ti, -1.1 to -0.3 eV for Cr, +0.3 to +0.4 eV for Fe and +0.2 to +0.9 eV for Co (at most 0.3%), and no other element was tested. A distance between such a line and another element's has that error too, and shifts between like compounds should be surer. On the molecules by which we chose the PAW files, r²SCAN's shifts differed on average from those of all-electron PySCF, whose whole core relaxes, by 0.04 eV for In (2%; 3 molecules; 0.08 eV in the final-state part alone), 0.05 eV for C (1%; 10 molecules; 0.03 eV in the final-state part alone) and 0.17 eV for Mo (3%; 4 molecules; 0.04 eV in the final-state part alone). In tests on Al, Cu or Ru, a line moved by 0.02 eV on average and 0.07 at most with the holes twice as far apart, at the same coverage (6 holes, in PBEsol); by 0.01 eV on average and 0.02 at most with a finer k-mesh (6 holes, in PBEsol); by 0.04 eV on average and 0.14 at most with a cutoff of 600 eV and exact projectors (6 holes, in r²SCAN). At the top of a tall species the holes' distance moved one by 0.11 eV. No thicker slab of a metal was tested. No shift of a surface species from a free molecule was checked against measurements, and such a one also has the error of the face's vacuum level. The lines are for this coverage, and include the field of the species in the other cells. In three PBEsol tests outside metals, a quarter of the coverage moved a line by 0.14 to 0.37 eV, or 14 to 27% of the species' change to the vacuum level. A line also depends on its structure: bonds 0.02 Å shorter moved one molecule's Hf 4f by 0.22 eV.", "doubts_on_the_structure": ["It counts as whole, but has 1 In–C bond stretched by over 18%, and so has gone part of the way to a reaction."], "substrate": {"about": "Its own lines are of a hole in a supercell of 64 atoms of the bulk crystal, at the slab's calculated lattice. The scales' crystals have lattices of their own, so even a pure metal's line can differ a little from the one that sets its scale.", "binding_energy_eV": {"Mo 3d5/2": {"r²SCAN": 227.9, "RPBE": 227.9, "PBEsol": 227.9}}, "clean_face's_work_function_eV": {"r²SCAN": 4.63, "RPBE": 4.45, "PBEsol": 4.74}, "work_function_with_the_species_in_r²SCAN_eV": 4.43}, "lines": [{"line": "In 3d5/2", "atom": "In1", "which_is": "In in InMe3, bonded to 3 C, and to 3 Mo of the surface", "atoms_like_it_with_itself": 1, "bond_lengths_ang": {"C": [2.19, 2.19, 2.58], "surface Mo": [2.92, 2.93, 3.19]}, "height_over_the_clean_face's_outermost_heavy_atom_ang": 2.4, "binding_energy_eV": {"r²SCAN": 443.51, "RPBE": 443.53, "PBEsol": 443.54}, "shifts": [{"from": "free InMe3's In bonded to 3 C", "eV": {"r²SCAN": -2.35, "RPBE": -2.42, "PBEsol": -2.23}, "initial-state_part_in_r²SCAN_eV": 0.53, "final-state_part_in_r²SCAN_eV": -2.88}], "in_r²SCAN": {"bader_charge_without_and_with_the_hole_e": [0.74, 0.88], "species'_gain_of_bader_electrons_with_the_hole": 0.82, "correction_for_the_hole's_images_already_included_eV": -0.01}}, {"line": "C 1s", "atom": "C2", "which_is": "C in InMe3, bonded to 3 H and In, and to Mo of the surface", "atoms_like_it_with_itself": 1, "bond_lengths_ang": {"H": [1.09, 1.09, 1.14], "In": [2.58], "surface Mo": [2.21]}, "height_over_the_clean_face's_outermost_heavy_atom_ang": 2.4, "binding_energy_eV": {"r²SCAN": 283.14, "RPBE": 283.2, "PBEsol": 283.24}, "shifts": [{"from": "free InMe3's C bonded to 3 H and In", "eV": {"r²SCAN": -1.57, "RPBE": -1.68, "PBEsol": -1.49}, "initial-state_part_in_r²SCAN_eV": 1.35, "final-state_part_in_r²SCAN_eV": -2.92}], "in_r²SCAN": {"bader_charge_without_and_with_the_hole_e": [-0.49, -1.25], "species'_gain_of_bader_electrons_with_the_hole": 0.64, "correction_for_the_hole's_images_already_included_eV": -0.01}}, {"line": "C 1s", "atom": "C3", "which_is": "C in InMe3, bonded to 3 H and In", "atoms_like_it_with_itself": 2, "bond_lengths_ang": {"H": [1.09, 1.09, 1.09], "In": [2.19]}, "height_over_the_clean_face's_outermost_heavy_atom_ang": 3.6, "binding_energy_eV": {"r²SCAN": 282.93, "RPBE": 283.02, "PBEsol": 283.06}, "shifts": [{"from": "free InMe3's C bonded to 3 H and In", "eV": {"r²SCAN": -1.79, "RPBE": -1.86, "PBEsol": -1.68}, "initial-state_part_in_r²SCAN_eV": 0.54, "final-state_part_in_r²SCAN_eV": -2.33}], "in_r²SCAN": {"bader_charge_without_and_with_the_hole_e": [-0.36, -1.19], "species'_gain_of_bader_electrons_with_the_hole": 0.57, "correction_for_the_hole's_images_already_included_eV": -0.07}}, {"line": "Mo 3d5/2", "atom": "Mo4", "which_is": "surface Mo bonded to H and 10 Mo, and to C of the species", "atoms_like_it_with_itself": 1, "bond_lengths_ang": {"H": [2.13], "Mo": "2.75 to 3.23", "species C": [2.21]}, "height_over_the_clean_face's_outermost_heavy_atom_ang": 0.2, "binding_energy_eV": {"r²SCAN": 227.97, "RPBE": 227.92, "PBEsol": 227.93}, "shifts": [{"from": "the substrate's own line", "eV": {"r²SCAN": 0.07, "RPBE": 0.03, "PBEsol": 0.03}, "initial-state_part_in_r²SCAN_eV": 0.19, "final-state_part_in_r²SCAN_eV": -0.12}], "in_r²SCAN": {"bader_charge_without_and_with_the_hole_e": [0.29, -0.17], "correction_for_the_hole's_images_already_included_eV": 0.0}}, {"line": "Mo 3d5/2", "atom": "Mo5", "which_is": "surface Mo bonded to 10 Mo, and to In of the species", "atoms_like_it_with_itself": 3, "bond_lengths_ang": {"Mo": "2.65 to 3.21", "species In": [2.92]}, "height_over_the_clean_face's_outermost_heavy_atom_ang": 0.0, "binding_energy_eV": {"r²SCAN": 227.66, "RPBE": 227.65, "PBEsol": 227.66}, "shifts": [{"from": "the substrate's own line", "eV": {"r²SCAN": -0.24, "RPBE": -0.25, "PBEsol": -0.24}, "initial-state_part_in_r²SCAN_eV": -0.11, "final-state_part_in_r²SCAN_eV": -0.13}], "in_r²SCAN": {"bader_charge_without_and_with_the_hole_e": [-0.02, -0.46], "correction_for_the_hole's_images_already_included_eV": 0.0}}], "agreement_of_the_functionals": {"shifts_whose_sign_they_agree_on": 4, "shifts_whose_sign_they_disagree_on": 0, "other_shifts_within_0.1_eV_of_zero_in_one_or_more": 1, "their_mean_span": "0.13 eV, or 10% of the shifts' mean size"}, "clean_face's_top_atoms'_binding_energies_in_r²SCAN_eV": ["Mo bonded to 10 Mo, 0.0 Å deep: 227.71", "Mo bonded to 14 Mo, 2.1 Å deep: 228.03"], "structure": {"about": "In Å, with z along the outward normal. The atoms with lines are numbered, and the rest of the species and the slab's nearest atoms follow.", "cell_ang": [[10.891, 0.0, 0.0], [-3.63, 10.268, 0.0], [0.0, 0.0, 22.0]], "atoms": ["In1 0.00 0.00 0.00", "C2 2.10 -1.50 0.02", "C3 -1.20 -1.40 1.18", "Mo4 1.95 -1.38 -2.19", "Mo5 1.06 1.21 -2.44", "C 0.96 1.58 1.18", "H 1.87 1.94 0.71", "H 1.18 1.17 2.16", "H 0.26 2.42 1.28", "H -2.20 -0.99 1.30", "H -0.72 -1.50 2.16", "H -1.27 -2.38 0.71", "H 2.94 -2.10 -0.45", "H 2.59 -0.75 0.64", "H 1.55 -2.22 0.63", "Mo 0.16 -0.12 -4.55", "Mo 1.95 2.48 -4.58", "Mo 0.13 3.75 -2.44", "Mo 3.77 1.20 -2.45", "Mo 2.85 -3.97 -2.46", "Mo 4.68 -1.37 -2.46", "Mo -0.79 -1.41 -2.44", "Mo -1.69 1.19 -2.43", "Mo 1.03 -2.66 -4.57", "Mo 2.85 -0.10 -4.57", "Mo -0.78 2.47 -4.57", "Mo 2.85 3.75 -2.44", "Mo 0.12 -3.97 -2.45", "Mo 3.74 -2.65 -4.56"]}, "run_times": ["the ground state of a slab in VASP, in PBEsol and then RPBE and then r²SCAN (77 atoms): 3,190 s on 16 vCPUs (Intel Xeon).", "a core hole of a slab in VASP, in PBEsol and then RPBE and then r²SCAN, 5 runs (77 atoms): 1,775 to 6,189 s each on 16 vCPUs (AMD EPYC, Intel Xeon)."]}